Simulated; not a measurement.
{"formula": "C21H17NO", "space_group": "P2_1", "property": "effective masses", "method": {"name": "r²SCAN+rVV10 without spin–orbit coupling or phonons, as the bare bands' conductivity masses, averaged over each edge's carriers at 300 K", "program": "The DFT code and BoltzTraP2 26.3.1"}, "notes": ["A carrier's mass is the harmonic mean over directions.", "The distance to the next band is the least at one k-point, among the states within 0.1 eV of the edge.", "A density-of-states mass gives the effective density of states at 300 K, and can lie under the conductivity mass where a band isn't parabolic.", "Values are capped at 50 mₑ. A heavier mass is only rough, and the interpolation's noise can make it far too light.", "Coordinates of k are in the reciprocal axes of the conventional cell.", "The remaining notes are on the crystal's structure and ground state.", "In a crystal of molecules, the gap in r²SCAN+rVV10 was typically 35 to 45% narrower than by G₀W₀ in our tests."], "values": {"electron_mass_mₑ": 5.3, "electron_masses_by_direction_mₑ": {"along b": 2.0, "along a": 18, "along c": "over 50"}, "electron_density_of_states_mass_mₑ": 7.7, "effective_density_of_conduction_states_at_300_K_per_cm3": 5.3e+20, "conduction_bottom_at": "near k = (0, 0.42, 0.17)", "distance_to_the_next_conduction_band_eV": 0.0, "hole_mass_mₑ": 5.2, "hole_masses_by_direction_mₑ": {"along b": 3.1, "at 12° from a": 5.8, "at 12° from the normal to the ab plane": 13}, "hole_density_of_states_mass_mₑ": 3.5, "effective_density_of_valence_states_at_300_K_per_cm3": 1.7e+20, "valence_top_at": "zone-boundary point k = (0.5, 0, 0.5)", "distance_to_the_next_valence_band_eV": 0.12}, "structure": {"cell": {"a": 8.22, "b": 5.59, "c": 15.56, "beta": 88.84}, "sites": [["C", "2a", 0.0055, 0, 0.0764], ["C", "2a", 0.0259, 0.8847, 0.8559], ["C", "2a", 0.0798, 0.1305, 0.3492], ["C", "2a", 0.0942, 0.6729, 0.8856], ["C", "2a", 0.1315, 0.163, 0.4327], ["C", "2a", 0.1253, 0.9272, 0.303], ["C", "2a", 0.1408, 0.421, 0.1368], ["C", "2a", 0.1728, 0.0373, 0.0692], ["C", "2a", 0.2298, 0.2305, 0.6095], ["C", "2a", 0.2307, 0.9937, 0.4731], ["C", "2a", 0.2236, 0.7581, 0.3418], ["C", "2a", 0.2417, 0.2477, 0.0996], ["C", "2a", 0.2703, 0.2678, 0.6944], ["C", "2a", 0.2819, 0.0272, 0.5632], ["C", "2a", 0.2759, 0.7907, 0.4253], ["C", "2a", 0.3664, 0.099, 0.7342], ["C", "2a", 0.3786, 0.8575, 0.6054], ["C", "2a", 0.4225, 0.2904, 0.092], ["C", "2a", 0.4187, 0.8952, 0.6903], ["C", "2a", 0.4258, 0.092, 0.8232], ["C", "2a", 0.4836, 0.2454, 0.2499], ["H", "2a", 0.0032, 0.2649, 0.3201], ["H", "2a", 0.0474, 0.336, 0.9475], ["H", "2a", 0.1023, 1.0232, 0.8279], ["H", "2a", 0.0923, 0.3234, 0.466], ["H", "2a", 0.0848, 0.9032, 0.2378], ["H", "2a", 0.1532, 0.3621, 0.5795], ["H", "2a", 0.194, 0.5868, 0.1592], ["H", "2a", 0.2242, 0.6412, 0.8801], ["H", "2a", 0.2252, 0.4233, 0.729], ["H", "2a", 0.2505, 0.902, 0.0396], ["H", "2a", 0.2596, 0.598, 0.307], ["H", "2a", 0.3527, 0.6543, 0.4529], ["H", "2a", 0.3578, 0.2208, 0.2729], ["H", "2a", 0.4214, 0.6974, 0.5728], ["H", "2a", 0.4503, 0.4215, 0.0418], ["H", "2a", 0.4842, 0.1229, 0.0751], ["H", "2a", 0.4657, 0.5667, 0.761], ["O", "2a", 0.404, 0.2406, 0.8806], ["N", "2a", 0.4894, 0.3828, 0.1706]], "relaxed_in": "r²SCAN+rVV10", "starting_structure": "a measured one from the Crystallography Open Database"}, "ground_state": {"method": "r²SCAN+rVV10", "program": "dft", "energy_above_hull_meV_per_atom": 156, "magnetic_order": "none"}, "notes_on_the_results": {"notes": ["Electrons, whose edge lies at a point near k = (0, 0.42, 0.17): 1.96 mₑ along b, 18.0 along a and over 480 along c, with a harmonic mean of 5.28. Their density-of-states mass, with all bands and valleys, is 7.65 mₑ. At the edge's own wavevector, the next band lies 0.09 eV higher. Among the states within 0.1 eV of the edge, that vertical distance falls to zero.", "The remaining notes are on the crystal's structure and ground state.", "Its volume ends 7% smaller than in the measured structure from which it began. The calculation leaves out thermal and zero-point expansion."], "on_the_method": {"known_error": "We have no test on crystals of molecules or on bands as narrow as its electrons' and holes', whose masses depend strongly on the functional, and whose real carriers often hop as small polarons."}}, "run_times": {"this_property": ["r²SCAN+rVV10 single point with band energies, 7 runs (80 atoms, 12 k-points): from 18 s (bands at 1 k-point) to 4.3 min (bands at 320 k-points) on 16 vCPUs (Intel Xeon), summing to 16 min.", "BoltzTraP2, band interpolation and Boltzmann transport (80 atoms, 6 bands, 405 irreducible k-points): 8 s on 4 vCPUs (Intel Xeon).", "Together these used 4.3 vCPU-hours."]}}